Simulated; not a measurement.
{"formula": "GeSb2Se4", "space_group": "R3m", "property": "Seebeck coefficient against doping and temperature", "of": {"carriers": "electrons"}, "method": {"name": "Boltzmann equation at a constant relaxation time, on r²SCAN's bands with spin–orbit coupling and without rVV10", "program": "The DFT code and BoltzTraP2 26.3.1", "known_error": "In our tests on six undoped semimetals at 300 K, it had the wrong sign in four, and missed the measured coefficients by 9 to 177 μV/K. In later tests with the DFT code on ScAs and WSi₂, whose bands overlap by over 1 eV, it had the right signs, and missed their small coefficients by up to 7 μV/K. In our tests on 18 doped crystals with gaps under 1 eV in r²SCAN, it missed 76 measured coefficients by 24 μV/K in the median, and nine in ten by under 100."}, "notes": ["BoltzTraP2 interpolated the bands from 516 k-points that symmetry leaves distinct, and misses further points near the edges by about 1 meV.", "Each mass is that of one parabolic band with as many electrons and the same conductivity or Seebeck coefficient. Those are of the electrons alone, and count the undoped crystal's own among them.", "The values without an axis are for grains of all orientations side by side.", "While one sign of carrier conducts, the coefficient depends on how the relaxation time changes with energy, and not on its length. The second set of values has scattering in proportion to the density of states, which in doped crystals missed measurements by more, nearly always falling short, and sometimes had the wrong sign.", "Doping only moves the Fermi level in the static crystal's bands, which is crude at 10²¹ per cm³. Phonon drag and polarons are left out, and whether the crystal can be so doped or so heated isn't calculated.", "The remaining notes are on the crystal's structure and ground state.", "With spin–orbit coupling a gap in r²SCAN+rVV10 is usually too narrow, so it needn't be nearer the real one than the gap without."], "caution": "Some of these results are doubtful; see the notes after them.", "structure": {"cell": {"a": 3.984, "c": 39.616}, "sites": [["Ge", "3a", 0, 0, 0], ["Sb", "3a", 0, 0, 0.1416], ["Sb", "3a", 0, 0, 0.5708], ["Se", "3a", 0, 0, 0.2777], ["Se", "3a", 0, 0, 0.4358], ["Se", "3a", 0, 0, 0.6987], ["Se", "3a", 0, 0, 0.8572]], "relaxed_in": "r²SCAN+rVV10", "starting_structure": "a calculated one, made by putting other elements into a structure from the Materials Project or the Crystallography Open Database and relaxing it with the learned potential PET-OMat"}, "values": {"net_doping_per_cm3": [1e+18, 1e+19, 1e+20, 1e+21], "seebeck_coefficient_microvolt_per_K": {"300 K": [10, -86, -74, -35], "600 K": [25, -22, -146, -70], "900 K": [-6, -25, -148, -98]}, "seebeck_coefficient_with_scattering_by_density_of_states_microvolt_per_K": {"300 K": [-55, -38, -5, -1], "600 K": [-21, -24, -14, -8], "900 K": [-13, -15, -22, -15]}, "seebeck_coefficient_by_axis_microvolt_per_K": {"a": {"300 K": [-3, -91, -68, -35], "600 K": [11, -34, -134, -71], "900 K": [-14, -32, -141, -100]}, "c": {"300 K": [101, -31, -173, -35], "600 K": [111, 56, -239, -67], "900 K": [31, 6, -184, -93]}}, "conductivity_over_relaxation_time_1e18_per_ohm_m_s": {"300 K": [1.1, 1.7, 7.1, 62], "600 K": [3.1, 3.1, 7.5, 58], "900 K": [6.2, 6.3, 8.8, 53]}, "conductivity_over_relaxation_time_by_axis_1e18_per_ohm_m_s": {"a": {"300 K": [1.4, 2.3, 10, 70], "600 K": [4.0, 4.1, 9.9, 66], "900 K": [7.7, 7.8, 11, 62]}, "c": {"300 K": [0.43, 0.48, 1.2, 47], "600 K": [1.3, 1.2, 2.6, 42], "900 K": [3.2, 3.2, 4.3, 36]}}, "undoped_seebeck_coefficient_microvolt_per_K": {"300 K": 35, "600 K": 30, "900 K": -4}, "undoped_seebeck_coefficient_with_scattering_by_density_of_states_microvolt_per_K": {"300 K": -50, "600 K": -20, "900 K": -13}, "undoped_seebeck_coefficient_by_axis_microvolt_per_K": {"a": {"300 K": 21, "600 K": 16, "900 K": -12}, "c": {"300 K": 123, "600 K": 116, "900 K": 34}}, "undoped_conductivity_over_relaxation_time_1e18_per_ohm_m_s": {"300 K": 1.1, "600 K": 3.1, "900 K": 6.2}, "undoped_conductivity_over_relaxation_time_by_axis_1e18_per_ohm_m_s": {"a": {"300 K": 1.4, "600 K": 4.0, "900 K": 7.7}, "c": {"300 K": 0.45, "600 K": 1.3, "900 K": 3.2}}, "undoped_carriers_of_each_sign_per_cm3": {"300 K": 3e+18, "600 K": 1.5e+19, "900 K": 4.2e+19}, "fermi_level_above_the_conduction_band_bottom_eV": {"300 K": [0.0, 0.04, 0.18, 0.44], "600 K": [0.01, 0.03, 0.15, 0.42], "900 K": [0.02, 0.03, 0.12, 0.39]}, "conductivity_mass_in_electron_masses": {"300 K": [0.15, 0.19, 0.4, 0.45], "600 K": [0.28, 0.29, 0.39, 0.48], "900 K": [0.37, 0.38, 0.41, 0.53]}, "seebeck_mass_in_electron_masses": {"300 K": [0.2, 0.21, 0.55, 1.2], "600 K": [0.37, 0.39, 0.7, 1.2], "900 K": [0.68, 0.69, 0.84, 1.2]}, "highest_power_factor_over_relaxation_time_1e10_W_per_m_K2_s": {"300 K": 13, "600 K": 34, "900 K": 55}, "doping_at_that_power_factor_per_cm3": {"300 K": 3e+20, "600 K": 4e+20, "900 K": 6e+20}, "seebeck_coefficient_at_that_power_factor_microvolt_per_K": {"300 K": -72, "600 K": -107, "900 K": -125}, "gap_of_these_bands_eV": 0.03}, "ground_state": {"method": "r²SCAN+rVV10", "program": "dft", "energy_above_hull_meV_per_atom": 45, "magnetic_order": "none"}, "notes_on_the_results": {"notes": ["The undoped crystal's own electrons and holes change the coefficient by 10 μV/K or more up to 10¹⁹ per cm³ at 300 K, up to 10²⁰ at 600 K and up to 10²⁰ at 900 K, and the second set's often at heavier doping and lower temperature too. Those values, of which some even have their sign reversed, hang on the gap, and on giving electrons and holes the same relaxation time. r²SCAN usually makes a gap too narrow. HSE06 gives these bands a gap of 0.08 eV.", "The bands have a gap of 0.03 eV, against a gap of 0.27 eV without spin–orbit coupling. A narrow gap or an overlap can change much with the method, and these results with it.", "Within 0.3 eV of their bottom, the conduction bands have minima at a point near k = (0.02, 0.03, 1.49) (one valley, with one spin), at a point near k = (0, 0.36, 1.28) (6 valleys, with one spin, 0.23 eV higher) and at a point near k = (0, 0.38, 1.29) (6 valleys, with one spin, 0.25 eV higher). Here k is in the reciprocal axes of the conventional cell. Valleys with a barrier of under 15 meV between them count as one. Where the coupling parts the spins, a valley that is named for a point may lie beside it.", "The undoped values hang on the gap, and the coefficient above all on the assumption that electrons and holes have the same relaxation time. At 300 and 600 K the two sets disagree even in its sign, so the bands alone don't settle it.", "The highest power factor is sought among the dopings of 10¹⁷ to 10²¹ per cm³ that give the coefficient the carriers' own sign, and leave the Fermi level within 0.5 eV of the gap. At 300 K its coefficient is under 100 μV/K in size, so the carriers' own conduction of heat would leave a poor thermoelectric.", "The remaining notes are on the crystal's structure and ground state.", "Another structure of this formula, one from OQMD in space group R-3m, lies 15 meV per atom below the crystal.", "In r²SCAN+rVV10, a gap as narrow as this crystal's is often half the real one, or less."]}, "run_times": {"this_property": ["r²SCAN single point, 2 runs (7 atoms): 9 s (64 k-points) and 15 s (256 k-points) on 4 vCPUs (AMD EPYC).", "r²SCAN single point with band energies, 6 runs (7 atoms, 128 k-points): from 12 s (bands at 15 k-points) to 25 s (bands at 89 k-points) on 4 vCPUs (AMD EPYC), summing to 1.7 min.", "r²SCAN+SOC single point with band energies, 4 runs (7 atoms, 121 k-points): from 17 s (bands at 30 k-points) to 82 s (bands at 245 k-points) on 16 vCPUs (AMD EPYC), summing to 2.9 min.", "BoltzTraP2, band interpolation and Boltzmann transport (7 atoms, 12 bands, 516 irreducible k-points): 18 s on 4 vCPUs (AMD EPYC).", "BoltzTraP2, band interpolation and search for valleys (7 atoms, 12 bands, 516 irreducible k-points): 15 s on 4 vCPUs (AMD EPYC).", "Together these used 56 vCPU-minutes."]}}